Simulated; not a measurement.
{"formula": "BaHo2ZnO5", "space_group": "Pnma", "property": "the electronic and static permittivities, Born charges and optical vibrations at Γ", "method": {"name": "the dielectric response, starting from the crystal as relaxed in HSEsol", "program": "our DFT code", "run_in": "HSEsol", "as_run": ["Our DFT code calculated the response to a field and the vibrations at Γ by perturbation theory in HSEsol, for the relaxed crystal. The force constants come from a coarser k-mesh than usual, and are corrected by the change that r²SCAN shows between the two."], "by_quantity": ["birefringence: HSEsol, of the electrons alone, at long wavelengths; in size", "refractive index: HSEsol, of the electrons alone, at long wavelengths"], "in_general": "Perturbation theory gives the electronic permittivity and, except in most magnets, the Born charges. Where it can't take the ground state's functional, another stands in. Harmonic vibrations give the ions' part. Against measurements, r²SCAN's electronic permittivity was typically 5% off (HSE06's 2%), at worst 31% high or 66% low, and the top frequency 3%. Across 120 crystals, r²SCAN's static permittivity was typically 4% off below 20, and 21% above. Our DFT code gives the electrons' response and force constants. A repeat uses VASP. Our own scripts take slopes where runs give only forces or Berry phases, impose symmetry and sum rules, find the modes, and apply Gonze and Lee's formulas.", "caveats": ["Our PAW files hold the 4f electrons of Ho in the core, as those of a trivalent ion, so its 4f moments and levels are left out unless a method treats that shell by name."]}, "notes": ["Our DFT code calculated the response to a field and the vibrations at Γ by perturbation theory in HSEsol, for the relaxed crystal. The force constants come from a coarser k-mesh than usual, and are corrected by the change that r²SCAN shows between the two."], "values": {"electronic_permittivity": 4.02, "static_permittivity": 18.1, "refractive_index": 2.005, "birefringence": 0.015, "lowest_optical_vibration_at_Γ_in_cm⁻¹": 55, "highest_vibration_at_Γ_without_the_longitudinal_shift_in_cm⁻¹": 632, "highest_vibration_at_Γ_with_the_longitudinal_shift_in_cm⁻¹": 632}, "structure": {"cell": {"a": 12.149, "b": 5.624, "c": 6.968}, "sites": [["Ba", "4c", 0.1006, 0.25, 0.0774], ["Ho", "4c", 0.2079, 0.25, 0.6207], ["Ho", "4c", 0.4256, 0.25, 0.9005], ["Zn", "4c", 0.3495, 0.25, 0.3096], ["O", "4c", 0.3993, 0.25, 0.576], ["O", "8d", 0.0658, 0.502, 0.665], ["O", "8d", 0.2247, 0.0009, 0.3593]], "relaxed_in": "HSEsol", "starting_structure": "a measured one from the Crystallography Open Database"}, "notes_on_the_results": {"notes": ["Electronic permittivity ε∞, with the ions held: 4.05 along a, 4.02 along b and 3.99 along c, with a mean of 4.02. Well below the gap and above the vibrations, the mean gives a refractive index of 2.005, and the birefringence is 0.015.", "Born charges in e, as means over directions, with their range over an element's sites: Ba +2.78, Ho +3.68 to +3.78, Zn +2.08, O −2.49 to −2.42.", "Static permittivity, with the ions free and the cell held: 17.1 along a, 19.6 along b and 17.6 along c, with a mean of 18.1. Of the 14.1 that the ions add to the mean, 1.84 comes from the vibration at 309 cm⁻¹ (kinetic energy 80% O and 14% Zn), 1.79 from that at 228 cm⁻¹ (90% O) and 1.70 from that at 284 cm⁻¹ (78% O and 13% Ho). The lowest vibration that adds 0.1 or more is at 74 cm⁻¹ (73% Ba and 23% Ho), and adds 0.18. The polar vibrations' mean frequency, weighted by what each adds and taken over inverse squares, is 162 cm⁻¹.", "Optical vibrations at Γ, without the longitudinal shift, run from 55 to 632 cm⁻¹, and number 105. The lowest one's kinetic energy is 52% Ho, 21% Ba and 18% O, and the highest one's 99% O. With the field that a long polar wave brings, the polar vibrations reach 631 cm⁻¹ at most, so the highest frequency is still the 632 of one that isn't polar."]}, "run_times": {"this_calculation": ["Our DFT code, HSEsol DFPT Γ-point phonons with their ground state (36 atoms, 8 k-points): 1.7 h on 16 vCPUs (Intel Xeon).", "Our DFT code, r²SCAN DFPT Γ-point phonons with their ground state, 2 runs (36 atoms): 5.1 min (8 k-points) and 10 min (24 k-points) on 16 vCPUs (AMD EPYC).", "Our DFT code, HSEsol single point (36 atoms, 8 k-points): 73 s on 16 vCPUs (AMD EPYC).", "Our DFT code, HSEsol DFPT permittivity and Born charges with their ground state (36 atoms, 8 k-points): 24 min on 16 vCPUs (Intel Xeon).", "Together these used 38 vCPU-hours."]}}